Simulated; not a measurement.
{"material": "LaAlO₃/BiAlO₃ on NdGaO₃(001)", "family": "junctions of perovskite oxides", "design": {"substrate": "NdGaO3", "face": "001", "first": "LaAlO3", "second": "BiAlO3"}, "junction": "LaAlO₃/BiAlO₃ on NdGaO₃(001)", "structure": "perovskite", "substrate": "NdGaO₃", "face": "(001)", "method": {"program": "dft", "version": "0.2.0 for most permittivities and relaxations of superlattices", "settings": "PAW at 520 eV. Each layer is relaxed in r²SCAN as a strained bulk crystal. Its band edges are those of a dielectric-dependent hybrid, which is PBE0 with its share of exact exchange set once to the inverse of the layer's electronic permittivity in r²SCAN. r²SCAN adds the shifts from a finer k-mesh and from spin–orbit coupling. The potentials at the atoms of an r²SCAN superlattice line up the two layers, whose middles are held while the interfaces relax, and the barriers are the mean of its two interfaces'."}, "check_against_measurements": {"summary": "The barrier for holes was compared with five measured junctions (Schafranek et al., 2011; Treske et al., 2015; Baniecki et al., 2017; Kim et al., 2019; Hoffmann et al., 2026), which are too few for a verdict. Two of the five are photoemission values that their authors think 0.3 and 0.4 eV too small, and two more junctions were left out since laboratories disagree. Its mean error was 0.58 eV in a value, more than the measured values' mean size of 0.34 eV, and 0.43 eV in a change between two junctions, which beats predicting no change (0.73 eV) only through one of the five. Two barriers calculated as 1.1 eV were measured as 0.16 and 0.30 eV, and one calculated as −0.54 eV as 0.15 eV. HSE06, which hadn't been chosen beforehand, did better on the same five, with 0.37 eV in a value and 0.16 eV in a change. The barrier for electrons did worse than predicting no change, with a mean error of 1.2 eV on six junctions, whose values were derived from valence offsets and gaps, or from tunnelling fits that their authors call underestimates (Kim et al., 2017 and 2019; Cho et al., 2021). Alloys and the gaps are unchecked.", "properties": {"barrier for holes": {"bar": "missed, with too few cases, an error in a change of 0.43 eV, against a bar of 0.35 and 0.73 for predicting no change, and an error in a value of 0.58 eV, against a bar of 0.17", "least_change_taken_as_resolved": "0.75 eV"}}, "failed": {"barrier for electrons": "an error in a change of 0.83 eV, against a bar of 0.13 and 0.27 for predicting no change"}}, "warnings": "An alloy is one small ordered cell, the interfaces are undoped, and the atoms don't vibrate. Whether a layer could be grown, or would relax its strain, separate or take another structure, is untested. Each bulk layer keeps a centre of inversion, so a ferroelectric is calculated unpolarised. The superlattice's free planes can polarise. In five junctions with a titanate, barring their moves in the plane changed the r²SCAN line-up by up to 0.05 eV. Relaxed in the DFT code's r²SCAN, eleven alloys' lattice constants lay from 0.1% below to 0.8% above the interpolated ones, so an alloy's strains can be out by that much. Two B cations in equal amounts are in rock-salt order, whose gap may be far from a random alloy's. The layers share an AO plane at one interface and a BO₂ plane at the other, and the barriers are the mean of the two. Those planes leave no charge even where the cations' valences differ, so any electron gas is left out.", "definitions": "The barrier for electrons is the second layer's conduction edge less the first's, and that for holes is the first's valence edge less the second's. Of the four methods, the last is the result, and the only one that the check against measurements speaks of. The substrate only sets the lattice in the plane. Strain is positive under tension, against a lattice that in an alloy is interpolated linearly between calculated ones.", "barriers_from_the_first_layer_into_the_second_eV": {"r²SCAN": {"electrons": -1.326, "holes": -0.148}, "HSE06": {"electrons": -1.437, "holes": -0.297}, "dielectric-dependent hybrid": {"electrons": -1.563, "holes": -0.576}, "that hybrid with spin–orbit coupling": {"electrons": -2.035, "holes": -0.524}}, "calculated_alignment": "straddling (type I)", "layers": [{"material": "LaAlO₃", "is_an_ordered_model_of_an_alloy": false, "strains_along_the_cell_vectors_in_the_plane_percent": [2.0, 2.0], "principal_strains_in_the_plane_percent": [2.0, 2.0], "strain_along_the_growth_percent": -1.59, "mean_bonds_A": {"Al–O": 1.921}, "mean_B_O_B_angles_degrees": {"in the plane": 170.4, "across the plane": 165.6}, "electronic_permittivity_r2scan": 4.39, "share_of_exact_exchange": 0.228, "orbitals_of_the_edges_r2scan": {"valence": {"O 2p": 0.944, "La 5p": 0.006, "La 5d": 0.045}, "conduction": {"O 2s": 0.054, "O 2p": 0.027, "La 5d": 0.883, "La 4f": 0.034}}, "gap_eV": {"r²SCAN": 3.983, "HSE06": 4.882, "dielectric-dependent hybrid": 5.434, "that hybrid with spin–orbit coupling": 5.436}, "structure_before_relaxing_A": {"symbols": ["O", "O", "O", "O", "O", "O", "O", "O", "O", "O", "O", "O", "Al", "Al", "Al", "Al", "La", "La", "La", "La"], "cell": [[5.47, 0.0, 0.0], [0.0, 5.47, 0.0], [0.0, 0.0, 7.494637]], "positions": [[1.23075, 1.50425, -0.187376], [3.96575, 1.23075, 0.187376], [1.50425, 4.23925, -0.187376], [4.23925, 3.96575, 0.187376], [0.273485, 0.0, 1.873659], [2.461515, 2.735, 1.873659], [1.23075, 1.50425, 3.934695], [3.96575, 1.23075, 3.559942], [1.50425, 4.23925, 3.934695], [4.23925, 3.96575, 3.559942], [-0.273485, 0.0, 5.620978], [3.008485, 2.735, 5.620978], [0.0, 0.0, 0.0], [2.735, 2.735, 0.0], [0.0, 0.0, 3.747319], [2.735, 2.735, 3.747319], [2.735, 0.0, 1.873659], [0.0, 2.735, 1.873659], [2.735, 0.0, 5.620978], [0.0, 2.735, 5.620978]]}, "structure_after_relaxing_A": {"symbols": ["O", "O", "O", "O", "O", "O", "O", "O", "O", "O", "O", "O", "Al", "Al", "Al", "Al", "La", "La", "La", "La"], "cell": [[5.47, 0.0, 0.0], [0.0, 5.47, 0.0], [0.0, 0.0, 7.463048]], "positions": [[1.367182, 1.367829, 7.299823], [4.102182, 1.367171, 0.163225], [1.367818, 4.102829, 7.299823], [4.102818, 4.102171, 0.163225], [0.235842, 4.9e-05, 1.865762], [2.499158, 2.735049, 1.865762], [1.367182, 1.367829, 3.894749], [4.102182, 1.367171, 3.568299], [1.367818, 4.102829, 3.894749], [4.102818, 4.102171, 3.568299], [5.234158, -4.9e-05, 5.597286], [2.970842, 2.734951, 5.597286], [0.0, -0.0, 0.0], [2.735, 2.735, 0.0], [0.0, -0.0, 3.731524], [2.735, 2.735, 3.731524], [2.733372, -0.000215, 1.865762], [0.001628, 2.734785, 1.865762], [2.736628, 0.000215, 5.597286], [-0.001628, 2.735215, 5.597286]]}}, {"material": "BiAlO₃", "is_an_ordered_model_of_an_alloy": false, "strains_along_the_cell_vectors_in_the_plane_percent": [2.24, 2.24], "principal_strains_in_the_plane_percent": [2.24, 2.24], "strain_along_the_growth_percent": -1.24, "mean_bonds_A": {"Al–O": 1.934}, "mean_B_O_B_angles_degrees": {"in the plane": 164.3, "across the plane": 159.8}, "electronic_permittivity_r2scan": 5.73, "share_of_exact_exchange": 0.175, "orbitals_of_the_edges_r2scan": {"valence": {"O 2s": 0.005, "O 2p": 0.837, "Al 3p": 0.007, "Bi 6s": 0.126, "Bi 6p": 0.024}, "conduction": {"O 2s": 0.123, "O 2p": 0.08, "Al 3s": 0.012, "Bi 6p": 0.784}}, "gap_eV": {"r²SCAN": 2.509, "HSE06": 3.148, "dielectric-dependent hybrid": 3.295, "that hybrid with spin–orbit coupling": 2.878}, "structure_before_relaxing_A": {"symbols": ["O", "O", "O", "O", "O", "O", "O", "O", "O", "O", "O", "O", "Al", "Al", "Al", "Al", "Bi", "Bi", "Bi", "Bi"], "cell": [[5.47, 0.0, 0.0], [0.0, 5.47, 0.0], [0.0, 0.0, 7.464983]], "positions": [[1.23075, 1.50425, -0.18665], [3.96575, 1.23075, 0.18665], [1.50425, 4.23925, -0.18665], [4.23925, 3.96575, 0.18665], [0.273462, 0.0, 1.866246], [2.461538, 2.735, 1.866246], [1.23075, 1.50425, 3.919142], [3.96575, 1.23075, 3.545841], [1.50425, 4.23925, 3.919142], [4.23925, 3.96575, 3.545841], [-0.273462, 0.0, 5.598737], [3.008462, 2.735, 5.598737], [0.0, 0.0, 0.0], [2.735, 2.735, 0.0], [0.0, 0.0, 3.732491], [2.735, 2.735, 3.732491], [2.735, 0.0, 1.866246], [0.0, 2.735, 1.866246], [2.735, 0.0, 5.598737], [0.0, 2.735, 5.598737]]}, "structure_after_relaxing_A": {"symbols": ["O", "O", "O", "O", "O", "O", "O", "O", "O", "O", "O", "O", "Al", "Al", "Al", "Al", "Bi", "Bi", "Bi", "Bi"], "cell": [[5.47, 0.0, 0.0], [0.0, 5.47, 0.0], [0.0, 0.0, 7.470924]], "positions": [[1.407818, 1.32862, 7.21048], [4.142818, 1.40638, 0.260444], [1.327182, 4.06362, 7.21048], [4.062182, 4.14138, 0.260444], [0.304911, 0.132811, 1.867731], [2.430089, 2.867811, 1.867731], [1.407818, 1.32862, 3.995905], [4.142818, 1.40638, 3.475018], [1.327182, 4.06362, 3.995905], [4.062182, 4.14138, 3.475018], [5.165089, -0.132811, 5.603193], [3.039911, 2.602189, 5.603193], [0.0, 0.0, -0.0], [2.735, 2.735, -0.0], [-0.0, 0.0, 3.735462], [2.735, 2.735, 3.735462], [2.826583, -0.298125, 1.867731], [-0.091583, 2.436875, 1.867731], [2.643417, 0.298125, 5.603193], [0.091583, 3.033125, 5.603193]]}}], "superlattice": {"thicknesses_A": {"BiAlO₃": 20.5, "LaAlO₃": 24.3}, "atoms_held": [1, 3, 6, 8, 11, 14, 17, 20, 23, 26, 29, 31, 34, 36, 39, 42, 45, 48, 51, 53, 56, 59, 63, 66, 70, 73, 76, 79, 82, 85, 89, 92, 95, 98, 102, 105, 108, 111, 115, 118], "structure_before_relaxing_A": {"symbols": ["O", "O", "O", "O", "O", "O", "O", "O", "O", "O", "O", "O", "O", "O", "O", "O", "O", "O", "O", "O", "O", "O", "O", "O", "O", "O", "O", "O", "O", "O", "O", "O", "O", "Al", "Al", "Al", "Al", "Al", "Al", "Al", "Al", "Al", "Al", "Al", "Bi", "Bi", "Bi", "Bi", "Bi", "Bi", "Bi", "Bi", "Bi", "Bi", "Bi", "O", "O", "O", "O", "O", "O", "O", "O", "O", "O", "O", "O", "O", "O", "O", "O", "O", "O", "O", "O", "O", "O", "O", "O", "O", "O", "O", "O", "O", "O", "O", "O", "O", "O", "O", "O", "O", "O", "O", "Al", "Al", "Al", "Al", "Al", "Al", "Al", "Al", "Al", "Al", "Al", "Al", "Al", "La", "La", "La", "La", "La", "La", "La", "La", "La", "La", "La", "La", "La"], "cell": [[5.47, 0.0, 0.0], [0.0, 5.47, 0.0], [0.0, 0.0, 44.799947]], "positions": [[1.407818, 1.32862, 44.539503], [1.407818, 1.32862, 7.21048], [1.407818, 1.32862, 14.681404], [4.142818, 1.40638, 7.731368], [4.142818, 1.40638, 15.202292], [1.327182, 4.06362, 44.539503], [1.327182, 4.06362, 7.21048], [1.327182, 4.06362, 14.681404], [4.062182, 4.14138, 7.731368], [4.062182, 4.14138, 15.202292], [0.304911, 0.132811, 1.867731], [0.304911, 0.132811, 9.338655], [0.304911, 0.132811, 16.809579], [2.430089, 2.867811, 1.867731], [2.430089, 2.867811, 9.338655], [2.430089, 2.867811, 16.809579], [1.407818, 1.32862, 3.995905], [1.407818, 1.32862, 11.466829], [1.407818, 1.32862, 18.937753], [4.142818, 1.40638, 3.475018], [4.142818, 1.40638, 10.945942], [4.142818, 1.40638, 18.416866], [1.327182, 4.06362, 3.995905], [1.327182, 4.06362, 11.466829], [1.327182, 4.06362, 18.937753], [4.062182, 4.14138, 3.475018], [4.062182, 4.14138, 10.945942], [4.062182, 4.14138, 18.416866], [5.165089, 5.337189, 5.603193], [5.165089, 5.337189, 13.074117], [3.039911, 2.602189, 5.603193], [3.039911, 2.602189, 13.074117], [3.039911, 2.602189, 20.545041], [0.0, 0.0, 0.0], [0.0, 0.0, 7.470924], [0.0, 0.0, 14.941848], [2.735, 2.735, 7.470924], [2.735, 2.735, 14.941848], [0.0, 0.0, 3.735462], [0.0, 0.0, 11.206386], [0.0, 0.0, 18.67731], [2.735, 2.735, 3.735462], [2.735, 2.735, 11.206386], [2.735, 2.735, 18.67731], [2.826583, 5.171875, 1.867731], [2.826583, 5.171875, 9.338655], [2.826583, 5.171875, 16.809579], [5.378417, 2.436875, 1.867731], [5.378417, 2.436875, 9.338655], [5.378417, 2.436875, 16.809579], [2.643417, 0.298125, 5.603193], [2.643417, 0.298125, 13.074117], [0.091583, 3.033125, 5.603193], [0.091583, 3.033125, 13.074117], [0.091583, 3.033125, 20.545041], [1.367182, 1.367829, 22.247578], [1.367182, 1.367829, 29.710626], [1.367182, 1.367829, 37.173674], [4.102182, 1.367171, 22.574028], [4.102182, 1.367171, 30.037076], [4.102182, 1.367171, 37.500124], [4.102182, 1.367171, 0.163225], [1.367818, 4.102829, 22.247578], [1.367818, 4.102829, 29.710626], [1.367818, 4.102829, 37.173674], [4.102818, 4.102171, 22.574028], [4.102818, 4.102171, 30.037076], [4.102818, 4.102171, 37.500124], [4.102818, 4.102171, 0.163225], [0.235842, 4.9e-05, 24.276565], [0.235842, 4.9e-05, 31.739613], [0.235842, 4.9e-05, 39.202661], [2.499158, 2.735049, 24.276565], [2.499158, 2.735049, 31.739613], [2.499158, 2.735049, 39.202661], [1.367182, 1.367829, 26.305552], [1.367182, 1.367829, 33.7686], [1.367182, 1.367829, 41.231648], [4.102182, 1.367171, 25.979102], [4.102182, 1.367171, 33.44215], [4.102182, 1.367171, 40.905198], [1.367818, 4.102829, 26.305552], [1.367818, 4.102829, 33.7686], [1.367818, 4.102829, 41.231648], [4.102818, 4.102171, 25.979102], [4.102818, 4.102171, 33.44215], [4.102818, 4.102171, 40.905198], [5.234158, 5.469951, 20.545041], [5.234158, 5.469951, 28.008089], [5.234158, 5.469951, 35.471137], [5.234158, 5.469951, 42.934185], [2.970842, 2.734951, 28.008089], [2.970842, 2.734951, 35.471137], [2.970842, 2.734951, 42.934185], [0.0, 0.0, 22.410803], [0.0, 0.0, 29.873851], [0.0, 0.0, 37.336899], [2.735, 2.735, 22.410803], [2.735, 2.735, 29.873851], [2.735, 2.735, 37.336899], [2.735, 2.735, 0.0], [0.0, 0.0, 26.142327], [0.0, 0.0, 33.605375], [0.0, 0.0, 41.068423], [2.735, 2.735, 26.142327], [2.735, 2.735, 33.605375], [2.735, 2.735, 41.068423], [2.733372, 5.469785, 24.276565], [2.733372, 5.469785, 31.739613], [2.733372, 5.469785, 39.202661], [0.001628, 2.734785, 24.276565], [0.001628, 2.734785, 31.739613], [0.001628, 2.734785, 39.202661], [2.736628, 0.000215, 20.545041], [2.736628, 0.000215, 28.008089], [2.736628, 0.000215, 35.471137], [2.736628, 0.000215, 42.934185], [5.468372, 2.735215, 28.008089], [5.468372, 2.735215, 35.471137], [5.468372, 2.735215, 42.934185]]}, "structure_after_relaxing_A": {"symbols": ["O", "O", "O", "O", "O", "O", "O", "O", "O", "O", "O", "O", "O", "O", "O", "O", "O", "O", "O", "O", "O", "O", "O", "O", "O", "O", "O", "O", "O", "O", "O", "O", "O", "Al", "Al", "Al", "Al", "Al", "Al", "Al", "Al", "Al", "Al", "Al", "Bi", "Bi", "Bi", "Bi", "Bi", "Bi", "Bi", "Bi", "Bi", "Bi", "Bi", "O", "O", "O", "O", "O", "O", "O", "O", "O", "O", "O", "O", "O", "O", "O", "O", "O", "O", "O", "O", "O", "O", "O", "O", "O", "O", "O", "O", "O", "O", "O", "O", "O", "O", "O", "O", "O", "O", "O", "Al", "Al", "Al", "Al", "Al", "Al", "Al", "Al", "Al", "Al", "Al", "Al", "Al", "La", "La", "La", "La", "La", "La", "La", "La", "La", "La", "La", "La", "La"], "cell": [[5.47, 0.0, 0.0], [0.0, 5.47, 0.0], [0.0, 0.0, 44.799947]], "positions": [[1.382405, 1.375622, 44.58234], [1.407818, 1.32862, 7.21048], [1.4192, 1.320146, 14.701831], [4.142818, 1.40638, 7.731368], [4.162094, 1.426372, 15.193063], [1.352564, 4.11063, 44.582365], [1.327182, 4.06362, 7.21048], [1.314486, 4.056787, 14.688183], [4.062182, 4.14138, 7.731368], [4.040065, 4.169878, 15.183137], [0.263261, 0.14491, 1.869216], [0.304911, 0.132811, 9.338655], [0.263309, 0.134372, 16.816747], [2.471682, 2.879898, 1.869207], [2.430089, 2.867811, 9.338655], [2.456174, 2.883223, 16.803681], [1.419319, 1.323605, 3.981828], [1.407818, 1.32862, 11.466829], [1.347901, 1.403137, 18.879228], [4.165424, 1.434955, 3.495806], [4.142818, 1.40638, 10.945942], [4.114968, 1.431653, 18.45751], [1.315598, 4.058589, 3.981812], [1.327182, 4.06362, 11.466829], [1.34107, 4.120561, 18.909709], [4.039472, 4.169982, 3.495797], [4.062182, 4.14138, 10.945942], [4.006657, 4.210713, 18.492988], [5.169809, 5.339869, 5.607418], [5.165089, 5.337189, 13.074117], [3.035029, 2.604771, 5.607402], [3.039911, 2.602189, 13.074117], [2.80128, 2.726767, 20.546995], [0.039369, -0.020747, -0.009269], [0.0, 0.0, 7.470924], [-0.011068, -0.002348, 14.934989], [2.735, 2.735, 7.470924], [2.751331, 2.737239, 14.938617], [-0.015992, -0.000196, 3.745269], [0.0, 0.0, 11.206386], [0.010959, -0.041161, 18.70209], [2.750862, 2.7348, 3.74526], [2.735, 2.735, 11.206386], [2.759311, 2.72596, 18.661172], [2.804289, 5.129551, 1.859048], [2.826583, 5.171875, 9.338655], [2.825788, 5.160669, 16.793752], [5.400543, 2.394567, 1.859056], [5.378417, 2.436875, 9.338655], [5.422173, 2.379284, 16.84218], [2.641446, 0.290942, 5.60062], [2.643417, 0.298125, 13.074117], [0.093791, 3.025868, 5.600624], [0.091583, 3.033125, 13.074117], [0.383616, 2.676721, 20.548131], [1.337015, 1.389109, 22.246881], [1.367182, 1.367829, 29.710626], [1.371148, 1.365248, 37.171807], [4.060333, 1.348629, 22.61785], [4.102182, 1.367171, 30.037076], [4.106225, 1.372885, 37.500375], [4.170389, 1.480496, 0.178524], [1.352547, 4.114953, 22.239867], [1.367818, 4.102829, 29.710626], [1.363816, 4.100225, 37.171849], [4.066098, 4.130063, 22.59577], [4.102818, 4.102171, 30.037076], [4.098749, 4.107892, 37.500385], [4.034563, 4.215499, 0.178533], [0.241502, -0.002172, 24.27388], [0.235842, 4.9e-05, 31.739613], [0.240031, 0.003728, 39.201714], [2.486746, 2.745033, 24.280767], [2.499158, 2.735049, 31.739613], [2.49498, 2.738677, 39.201716], [1.370476, 1.36599, 26.307849], [1.367182, 1.367829, 33.7686], [1.35438, 1.386342, 41.235142], [4.106593, 1.375215, 25.97717], [4.102182, 1.367171, 33.44215], [4.092181, 1.362323, 40.895797], [1.363231, 4.101751, 26.313748], [1.367818, 4.102829, 33.7686], [1.380672, 4.121362, 41.235115], [4.098983, 4.108131, 25.98046], [4.102818, 4.102171, 33.44215], [4.112886, 4.097296, 40.895743], [5.212628, 5.528852, 20.544221], [5.231495, 5.47354, 28.008738], [5.234158, 5.469951, 35.471137], [5.213263, 5.480248, 42.93523], [2.971953, 2.734923, 28.009217], [2.970842, 2.734951, 35.471137], [2.991728, 2.745302, 42.93523], [-0.030093, -0.003618, 22.403569], [0.0, 0.0, 29.873851], [0.000672, 0.001302, 37.33603], [2.797611, 2.74118, 22.430458], [2.735, 2.735, 29.873851], [2.734324, 2.736293, 37.336028], [2.695582, 2.71426, -0.009279], [-0.000361, 0.002324, 26.142487], [0.0, 0.0, 33.605375], [-0.003141, 0.003293, 41.066133], [2.733906, 2.738037, 26.145433], [2.735, 2.735, 33.605375], [2.738177, 2.73829, 41.066132], [2.730786, 5.473205, 24.300028], [2.733372, 5.469785, 31.739613], [2.733516, 5.47065, 39.199924], [0.003402, 2.740177, 24.261516], [0.001628, 2.734785, 31.739613], [0.001523, 2.735654, 39.199898], [2.80121, -0.017079, 20.553849], [2.736244, 0.000841, 28.013179], [2.736628, 0.000215, 35.471137], [2.733546, -0.007592, 42.929182], [5.467795, 2.735119, 28.005364], [5.468372, 2.735215, 35.471137], [5.471442, 2.72741, 42.929154]]}}, "run_times": ["r²SCAN relaxation of a strained layer in the DFT code, 4 runs (20 atoms): 17 to 46 s each on 16 vCPUs (AMD EPYC).", "r²SCAN bands and permittivity of a strained layer in the DFT code, 2 runs (20 atoms): 31 to 84 s each on 16 vCPUs (AMD EPYC, Intel Xeon).", "r²SCAN, HSE06, dielectric-dependent hybrid and spin–orbit levels of a strained layer in the DFT code, 2 runs (20 atoms): 82 to 85 s each on 16 vCPUs (AMD EPYC).", "r²SCAN relaxation of the superlattice (120 atoms): 155 s on 16 vCPUs (AMD EPYC)."]}